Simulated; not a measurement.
{"material": "amorphous Al₆₁Ta₃₀Zr₉ oxide", "family": "amorphous high-κ oxides", "design": {"base": "Al", "second": "Zr", "second_percent": 9, "third": "Ta", "third_percent": 30, "fourth": null, "fourth_percent": 0, "nitrogen": 0}, "nominal_atomic_percent": {"Al": 21.44, "O": 64.85, "Ta": 10.54, "Zr": 3.16}, "method": "One cell of this glass, which learned potentials quenched from the melt and DFT then relaxed. One cell's values scatter about the glass's. Springs kept the hot anions from pairing. So fast a quench leaves more disorder than a real glass has, and the composition may really crystallise or unmix. VASP then calculated the cells in r²SCAN+rVV10 at one k-point, without spin. A cell counts as relaxed if no force is over 0.15 eV/Å. A learned potential proposes how the ions follow a strain or a field, and directions in which it slides are pinned. That can leave one cell's modulus a fifth too high. The moduli are Voigt's averages, an upper bound. Neighbours are counted within 1.32 times the cation's usual distance to its three nearest anions, and their means are over the cations. The mean bond length averages each kind of bond's median. The formation energy is from the elements' crystals and molecules, whose runs had their own cutoff and k-meshes, with no correction. The electrons' responses are plain r²SCAN's. The spectrum is of independent electrons on a finer mesh, with the empty bands raised by HSE06's shift. Tauc's line is fitted where α is 30,000 to 200,000 per cm, and no gap is given where it ends well below the cells' lowest transitions. The index is at 633 nm, from ε∞ in a finite field, with that spectrum's dispersion.", "check_against_measurements": {"summary": "Against measurements on dense films and bulk glasses of oxides and oxynitrides, this method's mean error, and its root-mean-square error in a change, were: density 1% low and 5% (45 cases); Young's modulus 18% low and 21% (29 cases); index 1% high and 3% (34 cases); dielectric constant κ 3% low and 37% (76 cases); Tauc gap 13% low and 23% (31 cases, and 1 with no value). Over amorphous materials of all sorts, they were 1% high and 2% for 50 bond lengths, and 1% high and 13% for 53 coordination numbers. No formation energy or thermal conductivity was compared.", "properties": {"density": {"bar": "met", "least_change_taken_as_resolved": "12%"}, "Young's modulus": {"bar": "missed, with an error in a change of 21% (23% among films), against a bar of 11% and 64% for predicting no change", "least_change_taken_as_resolved": "26%"}, "refractive index": {"bar": "missed, with an error in a change of 4.1% among films, against a bar of 3.5% and 19% for predicting no change", "least_change_taken_as_resolved": "7%"}, "dielectric constant κ": {"bar": "missed, with an error in a change of 37% (45% among films), against a bar of 15% and 90% for predicting no change", "least_change_taken_as_resolved": "57%"}, "Tauc gap": {"bar": "missed, with an error in a change of 23%, against a bar of 9% and 39% for predicting no change", "least_change_taken_as_resolved": "26%"}, "mean bond length": {"bar": "missed, with an error in a change of 2.7% among films, against a bar of 2% and 22% for predicting no change", "least_change_taken_as_resolved": "4%"}, "mean coordination number": {"bar": "missed, with an error in a change of 13% (15% among films), against a bar of 10% and 69% for predicting no change", "least_change_taken_as_resolved": "17%"}}}, "atoms_in_the_cell": {"Al": 21, "O": 65, "Ta": 11, "Zr": 3}, "density_g_per_cm3": 4.978, "youngs_modulus_gpa": 98.693, "mean_coordination": 4.971, "mean_bond_length_angstrom": 1.891, "formation_energy_ev_per_atom": -3.164, "bulk_modulus_gpa": 80.373, "shear_modulus_gpa": 38.095, "failures": [], "structure_from_the_learned_potential": {"cubic_cell_side_angstrom": 10.946, "positions_angstrom": {"Al": [[10.108, 6.391, 6.423], [6.612, 8.41, 4.556], [9.835, 7.657, 9.435], [1.239, 4.047, 6.258], [0.624, 7.408, 3.046], [0.395, 10.209, 9.786], [4.682, 4.352, 1.464], [1.452, 7.239, 5.9], [9.161, 3.861, 4.595], [0.043, 1.607, 4.104], [7.814, 3.654, 1.573], [10.363, 9.727, 2.175], [6.287, 9.424, 9.232], [4.2, 4.205, 4.507], [7.083, 6.238, 0.128], [5.473, 1.856, 2.605], [2.561, 3.19, 9.042], [6.597, 2.208, 5.03], [7.563, 6.74, 8.434], [6.965, 5.455, 5.504], [8.642, 0.951, 2.935]], "O": [[5.558, 0.425, 1.497], [1.571, 4.264, 1.297], [10.77, 7.996, 5.928], [7.164, 6.726, 4.201], [9.025, 5.6, 5.311], [6.417, 9.026, 2.948], [2.569, 4.093, 5.129], [8.531, 4.491, 2.974], [10.69, 5.783, 3.003], [7.94, 9.15, 5.377], [3.033, 7.013, 10.669], [3.534, 0.125, 6.811], [2.138, 9.419, 9.939], [10.539, 4.493, 10.314], [0.368, 7.018, 9.969], [0.684, 1.332, 5.701], [6.123, 6.312, 9.495], [7.456, 8.691, 8.14], [7.903, 6.771, 1.619], [5.412, 5.893, 0.834], [1.729, 6.705, 4.26], [7.445, 3.727, 5.322], [9.576, 0.21, 7.055], [9.288, 2.147, 4.183], [9.911, 2.798, 8.059], [2.223, 4.886, 9.438], [7.963, 2.276, 9.9], [7.47, 10.619, 9.883], [10.236, 9.221, 8.835], [10.318, 0.173, 3.28], [3.712, 8.96, 1.664], [8.564, 2.065, 1.481], [7.916, 4.591, 0.108], [1.135, 2.39, 2.925], [2.096, 0.106, 1.198], [1.336, 6.944, 1.426], [3.852, 2.327, 1.828], [3.661, 4.739, 2.903], [6.121, 3.386, 1.923], [6.655, 6.585, 6.875], [2.728, 7.997, 6.827], [6.957, 1.22, 3.594], [1.169, 9.064, 2.651], [1.23, 0.057, 8.3], [4.074, 5.76, 8.018], [4.155, 4.085, 10.697], [8.357, 7.073, 10.077], [5.022, 2.639, 4.302], [4.957, 10.73, 8.981], [10.296, 0.702, 10.119], [4.847, 8.411, 8.206], [0.781, 5.724, 6.696], [8.084, 4.916, 8.296], [9.842, 8.135, 2.992], [9.287, 7.07, 7.769], [1.981, 2.213, 10.359], [5.053, 8.218, 5.323], [0.05, 3.839, 4.907], [6.29, 1.407, 6.558], [8.723, 10.544, 1.558], [5.121, 5.363, 5.445], [0.11, 9.437, 0.49], [4.09, 2.647, 8.311], [1.491, 2.961, 7.618], [5.973, 8.732, 10.841]], "Ta": [[8.788, 6.479, 3.127], [5.477, 9.538, 1.485], [4.764, 7.057, 6.778], [4.291, 5.813, 9.962], [1.122, 5.528, 10.797], [2.0, 8.72, 0.878], [4.835, 1.119, 7.654], [2.147, 1.905, 1.254], [0.086, 1.328, 7.441], [8.592, 0.717, 10.848], [8.963, 3.806, 9.416]], "Zr": [[1.476, 4.596, 3.322], [3.088, 9.557, 8.128], [9.076, 9.218, 6.953]]}}, "structure_relaxed_by_dft": {"cubic_cell_side_angstrom": 10.889, "positions_angstrom": {"Al": [[10.05, 6.362, 6.404], [6.57, 8.377, 4.524], [9.767, 7.65, 9.402], [1.243, 4.037, 6.266], [0.62, 7.352, 3.04], [0.416, 10.173, 9.743], [4.627, 4.274, 1.43], [1.436, 7.226, 5.875], [9.121, 3.838, 4.594], [0.053, 1.575, 4.108], [7.776, 3.636, 1.566], [10.323, 9.666, 2.154], [6.224, 9.352, 9.165], [4.183, 4.155, 4.488], [7.011, 6.216, 0.118], [5.454, 1.822, 2.591], [2.619, 3.209, 9.049], [6.599, 2.162, 5.01], [7.509, 6.728, 8.378], [6.933, 5.422, 5.497], [8.614, 0.93, 2.912]], "O": [[5.573, 0.44, 1.43], [1.561, 4.184, 1.288], [10.702, 7.971, 5.889], [7.095, 6.686, 4.183], [8.96, 5.581, 5.295], [6.421, 8.979, 2.912], [2.561, 4.053, 5.124], [8.49, 4.456, 2.965], [10.626, 5.733, 2.996], [7.903, 9.121, 5.325], [3.04, 7.066, 10.629], [3.558, 0.165, 6.764], [2.135, 9.391, 9.895], [10.439, 4.438, 10.281], [0.342, 6.996, 9.956], [0.735, 1.318, 5.687], [6.071, 6.27, 9.422], [7.411, 8.658, 8.076], [7.826, 6.733, 1.61], [5.347, 5.831, 0.818], [1.727, 6.653, 4.255], [7.408, 3.699, 5.311], [9.536, 0.25, 7.016], [9.246, 2.126, 4.172], [9.852, 2.825, 7.982], [2.193, 4.908, 9.414], [7.867, 2.243, 9.806], [7.424, 10.523, 9.838], [10.181, 9.205, 8.79], [10.282, 0.158, 3.265], [3.714, 8.948, 1.692], [8.549, 2.059, 1.46], [7.838, 4.564, 0.092], [1.122, 2.376, 2.934], [2.066, 0.093, 1.21], [1.346, 6.867, 1.442], [3.838, 2.305, 1.819], [3.636, 4.688, 2.889], [6.09, 3.357, 1.911], [6.612, 6.58, 6.826], [2.72, 7.98, 6.782], [6.932, 1.187, 3.561], [1.167, 8.998, 2.641], [1.26, 0.048, 8.25], [4.011, 5.735, 7.95], [4.1, 4.035, 10.6], [8.29, 7.057, 10.031], [5.009, 2.592, 4.298], [4.91, 10.681, 8.961], [10.258, 0.733, 10.041], [4.824, 8.366, 8.157], [0.783, 5.715, 6.687], [7.997, 4.9, 8.209], [9.786, 8.086, 2.965], [9.24, 7.048, 7.746], [1.988, 2.172, 10.291], [5.011, 8.226, 5.281], [0.047, 3.825, 4.925], [6.344, 1.335, 6.528], [8.681, 10.479, 1.54], [5.088, 5.335, 5.413], [0.112, 9.382, 0.48], [4.117, 2.675, 8.25], [1.511, 2.968, 7.63], [5.936, 8.624, 10.765]], "Ta": [[8.722, 6.445, 3.116], [5.482, 9.491, 1.449], [4.712, 7.022, 6.704], [4.238, 5.812, 9.902], [1.056, 5.484, 10.775], [2.022, 8.661, 0.869], [4.87, 1.135, 7.626], [2.122, 1.898, 1.251], [0.117, 1.346, 7.424], [8.541, 0.706, 10.777], [8.861, 3.788, 9.342]], "Zr": [[1.471, 4.555, 3.324], [3.082, 9.555, 8.077], [9.032, 9.204, 6.908]]}}, "run_times": ["melt and quench on the learned potential PET-MAD-S 1.6 (with VASP's single points, to correct its pressure), 6 runs (99 to 102 atoms): 6,418 to 7,974 s each on 4 vCPUs (AMD EPYC, Intel Xeon).", "r²SCAN+rVV10 relaxation in VASP, 6 runs (99 to 102 atoms): 288 to 785 s each on 16 vCPUs (AMD EPYC, Intel Xeon).", "r²SCAN response to a field in VASP, 4 runs (99 to 102 atoms): 819 to 1,382 s each on 16 vCPUs (AMD EPYC, Intel Xeon).", "r²SCAN+rVV10 force constants in VASP, 4 runs (99 to 102 atoms): 507 to 552 s each on 16 vCPUs (AMD EPYC).", "r²SCAN+rVV10 elastic constants in VASP, 6 runs (99 to 102 atoms): 771 to 1,147 s each on 16 vCPUs (AMD EPYC, Intel Xeon).", "HSE06 levels in VASP, 4 runs (99 to 102 atoms): 159 to 299 s each on 16 vCPUs (AMD EPYC, Intel Xeon).", "r²SCAN optical spectrum in VASP, 4 runs (99 to 102 atoms): 409 to 680 s each on 16 vCPUs (AMD EPYC, Intel Xeon)."]}